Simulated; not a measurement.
{"formula": "Na2CeSbS4", "space_group": "P2/m", "property": "magnetic ground state among collinear orders", "method": {"name": "r²SCAN", "program": "dft", "known_error": "On compounds of Ce, Yb and the actinides in our tests, it told rightly whether a magnet has a net moment or is an antiferromagnet in 29 of 41, and gave moments to 30 of 43 that have no magnetic order. Its competing phases and elements may have used any of our builds. Put on one zero, their energies agreed within 0.13 meV per atom in nine of ten, but about one magnetic run in fifty ended in another state."}, "notes": ["The moments are spins alone, and a site's is that within a sphere whose radius is about 0.4 of its atom's shortest bond.", "The values with spin–orbit coupling rest on a further run, with no atom moved and the spins started along c. All the others leave it out. A small change in Ce's spin doesn't show that the coupling matters little.", "r²SCAN leaves the 4f electron of trivalent Ce at the Fermi level, which can make an insulator a metal. A partly filled 4f shell has several states in r²SCAN, and a calculation can end in one that is up to 0.1 eV per atom above the lowest.", "Beside the open 4f shell of trivalent Ce, Eu or Yb, the gap in r²SCAN usually opens at the 4f levels, and was 4 to 8 times too narrow in our tests on five oxides.", "The moment on Ce is the spin alone, without the orbital moment, which opposes the spin and is usually larger."], "caution": "Some of these results are doubtful; see the notes after them.", "structure": {"cell": {"a": 7.037, "b": 4.072, "c": 7.071, "beta": 109.45}, "sites": [["Na", "1a", 0, 0, 0], ["Na", "1f", 0, 0.5, 0.5], ["Ce", "1e", 0.5, 0.5, 0], ["Sb", "1g", 0.5, 0, 0.5], ["S", "2m", 0.2658, 0, 0.747], ["S", "2n", 0.2675, 0.5, 0.2624]], "relaxed_in": "r²SCAN", "starting_structure": "a calculated one from the Alexandria database"}, "values": {"magnetic_order": "antiferromagnetic", "kind_of_order_is_decided_in_this_method": false, "net_moment_μB_per_formula_unit": 0.0, "site_moments_μB": {"Ce": [0.99, -0.99]}, "with_spin_orbit": {"sizes_of_spin_moments_μB": {"Ce": 0.98}}, "without_it_on_the_same_k_points": {"sizes_of_spin_moments_μB": {"Ce": 0.99}}, "list_of_orders": [{"order": "the ground state's order (spins opposed in all of the Ce–Ce pairs at 4.07 Å, none at 7.04 Å and none at 7.07 Å)", "energy_meV_per_magnetic_atom": -0.3}, {"order": "spins opposed in all of the Ce–Ce pairs at 4.07 Å, all at 7.04 Å and all at 7.07 Å", "energy_meV_per_magnetic_atom": -0.2}, {"order": "spins opposed in all of the Ce–Ce pairs at 4.07 Å, all at 7.04 Å and none at 7.07 Å", "energy_meV_per_magnetic_atom": -0.2}, {"order": "spins opposed in all of the Ce–Ce pairs at 4.07 Å, none at 7.04 Å and all at 7.07 Å", "energy_meV_per_magnetic_atom": -0.1}, {"order": "parallel spins", "energy_meV_per_magnetic_atom": 0}]}, "ground_state": {"method": "r²SCAN", "program": "dft", "energy_above_hull_meV_per_atom": 33}, "notes_on_the_results": {"notes": ["By their coarse meshes of k-points, the list's energies can be several meV off.", "The lowest orders that were compared lie within 1 meV per magnetic atom of each other, so in this method the crystal would order only below about 10 K, if at all, unless other pairs of spins couple more strongly.", "The magnetic order is undecided, since the lowest states are too close to rank with confidence. One of them has a net moment of 1.0 μB per formula unit, and the values are for another. Spins are opposed in all of the Ce–Ce pairs at 4.07 Å. The spins form alternating (010) layers, 4.1 Å apart.", "This is the lowest state found from nine collinear starts. The list's distances and energies, per Ce, are from rougher runs with fewer k-points, on the structure relaxed from parallel spins. With the full k-points, and relaxed only where that promised a gain, this state lies 0.4 meV per Ce below parallel spins. Relaxing this order promised next to no gain, so its structure is the one to which the parallel start relaxed. The gap depends on the order: in r²SCAN and on the same k-points, another state, with a net moment of 1.0 μB per formula unit, has a gap that is 0.06 eV narrower. The list leaves out further states, from 0.0 up."]}}